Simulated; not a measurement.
{"formula": "K4FeP2S8", "space_group": "P-1", "property": "electric field gradients and quadrupole couplings", "method": {"name": "r²SCAN+rVV10", "program": "dft", "known_error": "In our tests on 74 crystals, none a known magnet or with a U, 83 quadrupole couplings lay typically 10% from the measured ones, but small ones can be far off, and in four salts with nearly degenerate d orbitals Fe's Mössbauer splittings were mostly 1.6 to 3 times too large."}, "notes": ["The gradients are for atoms at rest. Vzz is the tensor's principal value of largest size. A coupling is the size of eQVzz/h, for the isotope's tabulated quadrupole moment Q (Stone, IAEA, INDC(NDS)-0833, 2021). A site's number counts its element's sites in the structure's order.", "The gradients are those of the magnetic state, whose order, uneven filling of the orbitals or slight distortion can give a site a gradient or an asymmetry that the structure's symmetry forbids. Where it makes a site's atoms differ, the largest is given. An NQR line leaves out the hyperfine field of that order, which would split it.", "The remaining notes are on the crystal's structure and ground state.", "Without a U, the gap in r²SCAN+rVV10 of a compound with moments on an open d shell can be several times too narrow.", "r²SCAN+rVV10 can choose the wrong magnetic order, or give one to a crystal that really has none."], "caution": "Some of these results are doubtful; see the notes after them.", "structure": {"cell": {"a": 6.369, "b": 6.899, "c": 8.867, "alpha": 87.44, "beta": 79.42, "gamma": 82.73}, "sites": [["K", "2i", 0.2694, 0.771, 0.5036], ["K", "2i", 0.2952, 0.3304, 0.1346], ["Fe", "1a", 0, 0, 0], ["P", "2i", 0.1681, 0.2641, 0.7333], ["S", "2i", 0.1424, 0.8001, 0.1714], ["S", "2i", 0.2271, 0.5213, 0.8048], ["S", "2i", 0.231, 0.245, 0.5021], ["S", "2i", 0.3187, 0.0325, 0.8499]], "relaxed_in": "r²SCAN+rVV10", "starting_structure": "a calculated one from the Open Quantum Materials Database"}, "values": {"sites": {"K1": {"Vzz_1e21_V_per_m2": 1.78, "asymmetry": 0.34, "Vzz_axis": "at 76° to its shortest bond (to S)", "isotope": "39K", "quadrupole_coupling_size_MHz": 2.6, "highest_NQR_line_MHz": 1.32}, "K2": {"Vzz_1e21_V_per_m2": 1.15, "asymmetry": 0.4, "Vzz_axis": "at 63° to its shortest bond (to S)", "isotope": "39K", "quadrupole_coupling_size_MHz": 1.68, "highest_NQR_line_MHz": 0.864}, "Fe": {"Vzz_1e21_V_per_m2": 4.92, "asymmetry": 0.24}, "P": {"Vzz_1e21_V_per_m2": 2.23, "asymmetry": 0.93}, "S1": {"Vzz_1e21_V_per_m2": 16.4, "asymmetry": 0.51, "isotope": "33S", "quadrupole_coupling_size_MHz": 27.6, "highest_NQR_line_MHz": 14.4}, "S2": {"Vzz_1e21_V_per_m2": 18.9, "asymmetry": 0.25, "isotope": "33S", "quadrupole_coupling_size_MHz": 31.8, "highest_NQR_line_MHz": 16.1}, "S3": {"Vzz_1e21_V_per_m2": 17.8, "asymmetry": 0.15, "isotope": "33S", "quadrupole_coupling_size_MHz": 29.9, "highest_NQR_line_MHz": 15.0}, "S4": {"Vzz_1e21_V_per_m2": 15.9, "asymmetry": 0.52, "isotope": "33S", "quadrupole_coupling_size_MHz": 26.7, "highest_NQR_line_MHz": 14.0}}}, "ground_state": {"method": "r²SCAN+rVV10", "program": "dft", "energy_above_hull_meV_per_atom": 39, "magnetic_order": "ferromagnetic", "kind_of_order_is_decided_in_this_method": false}, "notes_on_the_results": {"notes": ["Where the asymmetry is near 1, Vzz's sign and axis say little.", "The remaining notes are on the crystal's structure and ground state.", "The magnetic order is undecided, since the lowest states are too close to rank with confidence.", "The gap depends on the order: in r²SCAN+rVV10 and on the same k-points, another state, with opposed spins and no net moment, has a gap that is 0.08 eV wider."]}, "run_times": {"this_property": ["r²SCAN+rVV10 single point with electric field gradients (15 atoms, 120 k-points, spin-polarised): 24 s on 16 vCPUs (AMD EPYC)."]}}